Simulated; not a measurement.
{"series": "Guests making the same hops into vacancies of amorphous Ta₅₀Si₂₀N₃₀, in which only the guest changes", "guest": "Pt", "host": "amorphous Ta₅₀Si₂₀N₃₀", "what": "One Pt atom on a site of Ta, hopping into a vacancy of that site's element beside it. A real glass needn't diffuse by vacancies, which can close up, above all when it's warm.", "method": "Plane-wave PAW DFT in our DFT code, in neutral cells at the host's own lattice, with a Gaussian smearing of 0.1 eV and no vibrational terms. r²SCAN relaxed the atoms to about 0.025 eV/Å, and ran climbing-image elastic bands to 0.06, at the one k-point (¼, ¼, ¼) and without the program's default test that a top has only one unstable direction. Its energies are single points with a search for lower electronic states, on a shifted 2×2×2 mesh, with a smooth cutoff centred on 570 eV, and are extrapolated to no smearing. PBEsol and RPBE have the same structures, scaled to the host's volume in that functional, with no relaxation or search of their own, so a very low barrier can come out negative. They start from r²SCAN's state, or for a foreign guest from V to Ni afresh, with a moment on it.", "search": "The learned potential PET-MAD-S 1.6 tried 24 random vacancies, each with up to three of its nearest like atoms. 23 stayed open at both ends of a hop with a barrier, and each took its easiest such hop. r²SCAN ran 12 of them for the host's own atom, and these are among those that it confirmed. So they aren't a fair sample of all its sites, and probably favour that atom over a guest. A guest starts from that atom's band. The potential also relaxed three bowed paths for it, and r²SCAN ran the lowest that went another way, if that was about as low. Other neighbours' hops, and the vacancy's way back round the guest, weren't tried.", "definitions": "The substitution energy is that of exchanging a host atom for the guest, with both elements as reservoirs. It and the binding count from any lower state to which the host relaxed once its atom was put back (host_settled_by_eV). A vacancy's formation energy is against its own element too. The binding is positive where the guest makes the vacancy cheaper to form. The barrier is the path's top over its start. The activation over the host's own atom is the guest's barrier, less that atom's on the same hop and less the binding. An element's reference is its crystal, relaxed in each functional: face-centred cubic Pt; body-centred cubic Ta. A rate is (kT/h) exp(−barrier/kT), with that prefactor assumed, for a guest that is already at the start. It ignores the hop back, and so is no rate of diffusion. Neighbours lie within 0.45 Å of the sum of the two covalent radii. Charges and volumes are Bader's, and are null where the program warned of unstable basins at or beside the guest, and for Be, whose charges proved erratic. Moments are Hirshfeld's, and in a host that is otherwise no magnet a small one on the cell alone may be an artefact. atoms_near lists those within 3.6 Å of the guest, by their x, y and z from it in Å. band is at the one k-point, and gives each image's distance of the guest from its start in Å, and its energy in eV. Of the other bands, an unfinished one was usually stopped as too high, so its top is no saddle, and one to no well ends under 0.05 eV below its top. band's_warnings are the program's own codes. estimated_change_at_a_relaxed_volume_eV comes from the pressures and the bulk modulus, and isn't included in any value.", "lab_check": "This sort of host hasn't been checked. In metallic glasses, changes between guests in the main method's mean activation over the host's own atom missed those in measured activation energies of diffusion by 105% of their size.", "known_errors": "Sites differ, and one guest's barriers in one host scatter by a median 60% of their mean. A missed path leaves a barrier too high. Twice as many bowed paths from another seed moved 48 barriers by a mean of 0.000 eV (0.0% of their mean size). Going from the one k-point to the mesh moved 1309 barriers of voids and vacancies by a mean of 0.05 eV (5% of their mean size), and a 3×3×3 mesh then moved 16 voids' barriers by a mean of 0.02 eV (1% of their mean size). VASP's r²SCAN, on the same structures, differed from 23 barriers by a mean of 0.005 eV (0.5% of their mean size). The test of a top's order left 13 voids' barriers unchanged, 12 of them in metallic glasses. Three more, in trial cells of nitrides, gave no comparison, as the repeat found a lower start. No larger cell was tried.", "the_host": {"cells": "3 periodic cells with no surface, chosen from four or five for a low energy and no strong Bragg peak, though so small a cell can be partly ordered or demixed. Learned potentials quenched them from the melt (NEP89, under 1 GPa, at about 9, 30 and 100 K/ps), with springs to keep hot anions from pairing. The learned PET-MAD-S 1.6 annealed each briefly and kept whichever of 750 or more local disturbances, swaps of unlike atoms among them, lowered it, and r²SCAN relaxed it to about zero stress. Such a glass can still settle further, and a deposited film can be more porous, less pure or crystalline.", "atoms_in_a_cell": {"N": 33, "Si": 22, "Ta": 55}, "in_r²SCAN_without_spin": {"density_g_cm3": 12.28, "one_cell's_rough_bulk_modulus_GPa": 220, "states_at_the_Fermi_level_per_eV_and_atom": 0.37, "mean_Bader_charges_e": {"N": -1.72, "Si": -0.85, "Ta": 1.37}}}, "over_the_hops": {"on_Ta_sites": {"substitution_energy_eV": {"count": 4, "mean": {"r²SCAN": 1.01, "PBEsol": 1.09, "RPBE": 0.83}, "r²SCAN's_range": [0.55, 1.31], "r²SCAN's_standard_error": 0.16, "methods'_agreement_beyond_0.05_eV": {"on_each_member's_sign": {"agree": 4, "disagree": 0}, "on_each_pair's_order": {"agree": 6, "disagree": 0}}}, "binding_to_the_vacancy_eV": {"count": 3, "mean": {"r²SCAN": 0.25, "PBEsol": 0.16, "RPBE": 0.19}, "r²SCAN's_range": [0.1, 0.49], "r²SCAN's_standard_error": 0.12, "methods'_agreement_beyond_0.05_eV": {"on_each_member's_sign": {"agree": 2, "disagree": 0, "too_close_to_tell": 1}, "on_each_pair's_order": {"agree": 2, "disagree": 0, "too_close_to_tell": 1}}}, "barrier_eV": {"count": 4, "mean": {"r²SCAN": 0.78, "PBEsol": 0.76, "RPBE": 0.67}, "r²SCAN's_range": [0.15, 1.58], "r²SCAN's_standard_error": 0.3, "methods'_agreement_beyond_0.05_eV": {"on_each_member's_sign": {"agree": 4, "disagree": 0}, "on_each_pair's_order": {"agree": 6, "disagree": 0}}}, "activation_over_the_host's_own_atom_eV": {"count": 3, "mean": {"PBEsol": -1.09, "RPBE": -1.09}, "r²SCAN's_range": [-2.12, -0.59], "r²SCAN's_standard_error": 0.48, "methods'_agreement_beyond_0.05_eV": {"on_each_member's_sign": {"agree": 3, "disagree": 0}, "on_each_pair's_order": {"agree": 3, "disagree": 0}}}}}, "hops": [{"hop": 1, "cell": 1, "between_sites_of": "Ta", "no_binding": "The guest's places with and without the vacancy are 1.0 Å apart, so the difference between two sites might count as binding.", "doubts": ["At the start, the guest lies over 1 Å from its place in the hop of the host's own atom."], "barrier_eV": {"r²SCAN": 0.64, "PBEsol": 0.58, "RPBE": 0.56}, "end_over_start_eV": {"r²SCAN": 0.34, "PBEsol": 0.33, "RPBE": 0.29}, "substitution_energy_eV": {"r²SCAN": 1.06, "PBEsol": 1.04, "RPBE": 0.87}, "barrier_of_the_host's_own_atom_eV": {"r²SCAN": 1.83, "PBEsol": 1.65, "RPBE": 1.61}, "vacancy's_formation_energy_with_no_guest_eV": {"r²SCAN": 1.97, "PBEsol": 2.22, "RPBE": 1.62}, "barrier_in_VASP_on_the_same_structures_eV": {"r²SCAN": 0.64}, "log10_of_the_hop's_rate_per_s": {"100 °C": {"r²SCAN": 4.2, "PBEsol": 5.0, "RPBE": 5.3, "spread": 1.1}, "400 °C": {"r²SCAN": 8.3, "PBEsol": 8.8, "RPBE": 9.0, "spread": 0.7}}, "in_r²SCAN": {"with_no_vacancy": {"distance_from_the_site_Å": 0.5, "neighbours": {"Si": {"count": 3, "shortest_Å": 2.41, "mean_Å": 2.46}, "Ta": {"count": 6, "shortest_Å": 2.74, "mean_Å": 3.08}}, "charge_e": -1.46, "volume_Å³": 22.7, "moment_μB": 0.0}, "at_the_start": {"neighbours": {"N": {"count": 1, "shortest_Å": 2.2, "mean_Å": 2.2}, "Si": {"count": 2, "shortest_Å": 2.6, "mean_Å": 2.68}, "Ta": {"count": 4, "shortest_Å": 2.71, "mean_Å": 2.88}}, "charge_e": -0.79, "volume_Å³": 22.2, "moment_μB": 0.0, "atoms_near": "N -1.79 1.27 -0.23; Si 2.25 -0.72 1.09; Ta 0.46 -2.62 0.54; Ta 1.89 -0.86 -1.77; Si -2.00 -1.35 1.32; Ta 2.30 1.70 0.11; N 1.17 2.26 1.78; Ta -0.93 2.84 -1.16; Si -0.73 -0.34 3.19; Si -0.11 -0.43 -3.47; N -3.05 -1.09 -1.52; N 2.68 1.10 -2.11"}, "at_the_top": {"neighbours": {"N": {"count": 1, "shortest_Å": 2.34, "mean_Å": 2.34}, "Si": {"count": 1, "shortest_Å": 2.58, "mean_Å": 2.58}, "Ta": {"count": 8, "shortest_Å": 2.6, "mean_Å": 3.14}}, "charge_e": -0.85, "volume_Å³": 22.6, "moment_μB": 0.0, "atoms_near": "N -1.55 1.59 0.74; Si 0.23 -0.08 -2.56; Ta 2.41 -0.62 -0.75; Ta 0.78 -2.29 1.56; N -2.76 -0.81 -0.47; Ta -1.82 -2.52 0.12; Ta 0.37 -2.53 -1.81; Si -1.75 -1.05 2.39; Ta -0.59 3.13 -0.13; Ta 1.30 2.21 -2.06; Si -1.26 1.89 -2.48; Ta -2.20 -0.91 -2.46; Si 2.70 -0.47 2.13; Ta 2.67 1.94 1.13; N 3.05 1.37 -1.09; Ta -3.38 0.62 0.89"}, "moving_most_across_the_top": "the guest", "at_the_end": {"neighbours": {"Si": {"count": 1, "shortest_Å": 2.39, "mean_Å": 2.39}, "Ta": {"count": 7, "shortest_Å": 2.6, "mean_Å": 3.02}}, "volume_Å³": 24.1, "moment_μB": 0.0}, "jump_Å": 1.69, "neighbours_left_behind": 4, "other_atoms_that_moved_over_1_Å": [], "band": [[0.0, 0.0], [0.3, 0.15], [0.9, 0.57], [1.1, 0.63], [1.4, 0.56], [0.46], [1.7, 0.4]], "moved_with_spin": false, "rise_in_the_cell's_pressure_from_start_to_top_GPa": 0.2, "estimated_change_at_a_relaxed_volume_eV": {"barrier": 0.0}}}, {"hop": 2, "cell": 1, "between_sites_of": "Ta", "barrier_eV": {"r²SCAN": 0.15, "PBEsol": 0.15, "RPBE": 0.13}, "end_over_start_eV": {"r²SCAN": -0.39, "PBEsol": -0.37, "RPBE": -0.46}, "substitution_energy_eV": {"r²SCAN": 1.11, "PBEsol": 1.17, "RPBE": 0.96}, "binding_to_the_vacancy_eV": {"r²SCAN": 0.1, "PBEsol": -0.05, "RPBE": 0.07}, "activation_over_the_host's_own_atom_eV": {"r²SCAN": -2.12, "PBEsol": -1.98, "RPBE": -1.9}, "barrier_of_the_host's_own_atom_eV": {"r²SCAN": 2.17, "PBEsol": 2.17, "RPBE": 1.96}, "vacancy's_formation_energy_with_no_guest_eV": {"r²SCAN": 1.05, "PBEsol": 1.35, "RPBE": 0.87}, "log10_of_the_hop's_rate_per_s": {"100 °C": {"r²SCAN": 10.8, "PBEsol": 10.9, "RPBE": 11.2, "spread": 0.4}, "400 °C": {"r²SCAN": 12.0, "PBEsol": 12.0, "RPBE": 12.2, "spread": 0.2}}, "in_r²SCAN": {"with_no_vacancy": {"distance_from_the_site_Å": 0.5, "neighbours": {"N": {"count": 1, "shortest_Å": 2.28, "mean_Å": 2.28}, "Si": {"count": 3, "shortest_Å": 2.39, "mean_Å": 2.53}, "Ta": {"count": 8, "shortest_Å": 2.77, "mean_Å": 3.23}}, "charge_e": -1.07, "volume_Å³": 21.3, "moment_μB": 0.0}, "at_the_start": {"neighbours": {"N": {"count": 1, "shortest_Å": 2.19, "mean_Å": 2.19}, "Si": {"count": 3, "shortest_Å": 2.32, "mean_Å": 2.42}, "Ta": {"count": 3, "shortest_Å": 3.03, "mean_Å": 3.22}}, "charge_e": -0.96, "volume_Å³": 24.0, "moment_μB": 0.0, "atoms_near": "N 0.15 1.71 -1.35; Si -1.78 -0.92 1.17; Si -0.11 1.25 2.09; Si -0.61 -2.32 -0.72; N 1.82 -1.54 1.76; Ta -0.69 2.95 0.17; Ta 0.67 0.62 -3.08; Ta 0.25 -1.31 3.15; Ta 2.05 2.60 -1.25; Si -3.08 1.74 -0.35; N -0.46 -1.06 -3.37"}, "at_the_top": {"neighbours": {"N": {"count": 1, "shortest_Å": 2.18, "mean_Å": 2.18}, "Si": {"count": 3, "shortest_Å": 2.28, "mean_Å": 2.42}, "Ta": {"count": 2, "shortest_Å": 2.97, "mean_Å": 3.07}}, "charge_e": -0.96, "volume_Å³": 24.0, "moment_μB": 0.0}, "moving_most_across_the_top": "the guest", "at_the_end": {"neighbours": {"Si": {"count": 3, "shortest_Å": 2.26, "mean_Å": 2.33}, "Ta": {"count": 4, "shortest_Å": 2.71, "mean_Å": 3.01}}, "charge_e": -1.66, "volume_Å³": 23.4, "moment_μB": 0.0}, "jump_Å": 2.42, "neighbours_left_behind": 5, "other_atoms_that_moved_over_1_Å": [], "band": [[0.0, 0.0], [0.5, 0.18], [0.9, -0.06], [1.3, -0.15], [-0.11], [2.0, -0.21], [2.3, -0.33], [2.4, -0.37]], "moved_with_spin": false, "rise_in_the_cell's_pressure_from_start_to_top_GPa": 0.11, "estimated_change_at_a_relaxed_volume_eV": {"barrier": 0.0}}}, {"hop": 3, "cell": 2, "between_sites_of": "Ta", "barrier_eV": {"r²SCAN": 0.73, "PBEsol": 0.82, "RPBE": 0.62}, "end_over_start_eV": {"r²SCAN": -0.12, "PBEsol": 0.0, "RPBE": -0.17}, "substitution_energy_eV": {"r²SCAN": 1.31, "PBEsol": 1.4, "RPBE": 1.1}, "binding_to_the_vacancy_eV": {"r²SCAN": 0.15, "PBEsol": 0.12, "RPBE": 0.06}, "activation_over_the_host's_own_atom_eV": {"r²SCAN": -0.81, "PBEsol": -0.76, "RPBE": -0.74}, "barrier_of_the_host's_own_atom_eV": {"r²SCAN": 1.39, "PBEsol": 1.46, "RPBE": 1.3}, "vacancy's_formation_energy_with_no_guest_eV": {"r²SCAN": 1.2, "PBEsol": 1.54, "RPBE": 0.99}, "log10_of_the_hop's_rate_per_s": {"100 °C": {"r²SCAN": 3.1, "PBEsol": 1.8, "RPBE": 4.6, "spread": 2.8}, "400 °C": {"r²SCAN": 7.7, "PBEsol": 7.0, "RPBE": 8.5, "spread": 1.5}}, "in_r²SCAN": {"with_no_vacancy": {"distance_from_the_site_Å": 0.7, "neighbours": {"N": {"count": 1, "shortest_Å": 2.12, "mean_Å": 2.12}, "Si": {"count": 3, "shortest_Å": 2.3, "mean_Å": 2.56}, "Ta": {"count": 6, "shortest_Å": 2.82, "mean_Å": 2.97}}, "charge_e": -1.01, "volume_Å³": 20.0, "moment_μB": 0.0}, "at_the_start": {"neighbours": {"N": {"count": 2, "shortest_Å": 2.08, "mean_Å": 2.12}, "Si": {"count": 3, "shortest_Å": 2.4, "mean_Å": 2.53}, "Ta": {"count": 3, "shortest_Å": 2.83, "mean_Å": 3.16}}, "charge_e": -0.32, "volume_Å³": 20.4, "moment_μB": 0.0, "atoms_near": "N 0.89 -1.74 -0.72; N -0.83 1.71 1.00; Si 0.84 -0.38 2.22; Si -1.68 -0.20 -1.90; Si 0.13 1.34 -2.26; Ta -2.64 0.81 0.63; N 2.87 0.43 -0.88; Ta 2.80 1.16 1.04; Ta -0.40 -2.70 -2.10; Ta 2.73 -1.44 -1.71; N 1.98 2.91 0.24"}, "at_the_top": {"neighbours": {"N": {"count": 1, "shortest_Å": 2.05, "mean_Å": 2.05}, "Si": {"count": 2, "shortest_Å": 2.3, "mean_Å": 2.45}, "Ta": {"count": 4, "shortest_Å": 2.8, "mean_Å": 3.21}}, "charge_e": -0.57, "volume_Å³": 22.7, "moment_μB": 0.0}, "moving_most_across_the_top": "the guest", "at_the_end": {"neighbours": {"N": {"count": 1, "shortest_Å": 2.21, "mean_Å": 2.21}, "Si": {"count": 2, "shortest_Å": 2.31, "mean_Å": 2.37}, "Ta": {"count": 5, "shortest_Å": 2.87, "mean_Å": 3.19}}, "charge_e": -1.0, "volume_Å³": 23.0, "moment_μB": 0.0}, "jump_Å": 1.63, "neighbours_left_behind": 4, "other_atoms_that_moved_over_1_Å": [], "band": [[0.0, 0.0], [0.1, 0.04], [0.3, 0.26], [0.7, 0.75], [1.1, 0.42], [1.4, 0.04], [-0.04]], "other_bands'_tops_eV": ["0.75"], "moved_with_spin": false, "rise_in_the_cell's_pressure_from_start_to_top_GPa": 0.51, "estimated_change_at_a_relaxed_volume_eV": {"barrier": -0.01}}}, {"hop": 4, "cell": 3, "between_sites_of": "Ta", "barrier_eV": {"r²SCAN": 1.58, "PBEsol": 1.48, "RPBE": 1.37}, "end_over_start_eV": {"r²SCAN": 0.47, "PBEsol": 0.56, "RPBE": 0.44}, "substitution_energy_eV": {"r²SCAN": 0.55, "PBEsol": 0.75, "RPBE": 0.41}, "binding_to_the_vacancy_eV": {"r²SCAN": 0.49, "PBEsol": 0.41, "RPBE": 0.44}, "activation_over_the_host's_own_atom_eV": {"r²SCAN": -0.59, "PBEsol": -0.54, "RPBE": -0.64}, "barrier_of_the_host's_own_atom_eV": {"r²SCAN": 1.68, "PBEsol": 1.61, "RPBE": 1.57}, "log10_of_the_hop's_rate_per_s": {"100 °C": {"r²SCAN": -8.4, "PBEsol": -7.1, "RPBE": -5.7, "spread": 2.7}, "400 °C": {"r²SCAN": 1.3, "PBEsol": 2.1, "RPBE": 2.9}}, "in_r²SCAN": {"with_no_vacancy": {"distance_from_the_site_Å": 0.8, "neighbours": {"N": {"count": 1, "shortest_Å": 2.17, "mean_Å": 2.17}, "Si": {"count": 3, "shortest_Å": 2.44, "mean_Å": 2.48}, "Ta": {"count": 6, "shortest_Å": 2.83, "mean_Å": 2.99}}, "charge_e": -1.21, "volume_Å³": 20.7, "moment_μB": 0.0}, "at_the_start": {"neighbours": {"N": {"count": 1, "shortest_Å": 2.17, "mean_Å": 2.17}, "Si": {"count": 4, "shortest_Å": 2.44, "mean_Å": 2.55}, "Ta": {"count": 5, "shortest_Å": 2.92, "mean_Å": 3.07}}, "charge_e": -1.17, "volume_Å³": 22.4, "moment_μB": 0.0}, "at_the_top": {"neighbours": {"Si": {"count": 2, "shortest_Å": 2.3, "mean_Å": 2.41}, "Ta": {"count": 3, "shortest_Å": 2.68, "mean_Å": 2.98}}, "volume_Å³": 24.0, "moment_μB": 0.0, "atoms_near": "Si -1.29 -1.89 -0.25; Si -0.43 -0.81 -2.34; Ta -0.40 0.05 2.65; Ta 0.84 1.60 -2.11; N -0.28 2.02 2.02; Si 0.64 -2.91 0.46; N 2.19 0.17 -2.26; N 0.46 3.04 -0.71; Si -2.45 1.99 -0.22; Si 2.61 -0.49 1.96; N 2.85 1.94 0.10; Ta 1.93 2.04 2.03; Ta -3.52 -0.38 -0.21"}, "moving_most_across_the_top": "the guest", "at_the_end": {"neighbours": {"N": {"count": 1, "shortest_Å": 2.51, "mean_Å": 2.51}, "Si": {"count": 2, "shortest_Å": 2.3, "mean_Å": 2.34}, "Ta": {"count": 5, "shortest_Å": 2.68, "mean_Å": 2.86}}, "volume_Å³": 24.0, "moment_μB": 0.0}, "jump_Å": 2.86, "neighbours_left_behind": 8, "other_atoms_that_moved_over_1_Å": [], "band": [[0.0, 0.0], [0.5, 0.09], [0.9, 0.07], [1.1, 0.71], [1.5, 1.51], [2.0, 0.92], [2.3, 0.58], [2.5, 0.48], [2.7, 0.42], [2.9, 0.36]], "other_bands'_tops_eV": ["1.51"], "moved_with_spin": false, "rise_in_the_cell's_pressure_from_start_to_top_GPa": 0.26, "estimated_change_at_a_relaxed_volume_eV": {"barrier": 0.0}}}], "run_times": ["r²SCAN relaxations and elastic bands in our DFT code, for a hop into a vacancy, 4 runs (109 atoms): 32 to 40 s each on one H200.", "searches for lower electronic states, and single points in r²SCAN, PBEsol and RPBE, in our DFT code, 7 runs (109 to 110 atoms): 1,049 to 5,884 s each on 16 vCPUs (AMD EPYC).", "a search for paths on the learned potential PET-MAD-S 1.6, 4 runs (109 atoms): 434 to 619 s each on 4 vCPUs (AMD EPYC).", "r²SCAN relaxations and elastic bands in our DFT code, for a hop into a vacancy, 4 runs (109 atoms): 57 to 108 s each on one H100.", "searches for lower electronic states, and single points in r²SCAN, PBEsol and RPBE, in our DFT code, 8 runs (109 to 110 atoms): 47 to 188 s each on one H100.", "r²SCAN relaxations in our DFT code, of a guest on the host's site, 4 runs (110 atoms): 238 to 1,178 s each on 8 vCPUs (AMD EPYC, Intel Xeon).", "r²SCAN relaxation of an element's crystal in our DFT code, 2 runs (1 atoms): 10 to 21 s each on 8 vCPUs (AMD EPYC).", "PBEsol relaxation of an element's crystal in our DFT code, 2 runs (1 atoms): 7 to 16 s each on 8 vCPUs (AMD EPYC).", "RPBE relaxation of an element's crystal in our DFT code, 2 runs (1 atoms): 7 to 20 s each on 8 vCPUs (AMD EPYC)."]}